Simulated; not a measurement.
{"formula": "W2TeSe3", "space_group": "P-6m2", "property": "refractive index and optical absorption", "method": {"name": "r²SCAN+rVV10 by independent particles, moved to HSE06's gap, without excitons, local fields, phonons or spin–orbit coupling", "program": "dft", "known_error": "In our tests on 54 crystals with direct gaps over 1.2 eV, it missed the refractive index measured below the gap by 3% on average, while Abbe numbers were about a quarter too high, and absorption near the edge was often only half the measured."}, "notes": ["Local fields would lower the index and the absorption most for light polarised perpendicular to its layers. In our tests on four layered semiconductors, that index less the one within the layers was 0.2 to 0.6 too high, so a large birefringence may be half the real one, and a small one many times too small or of the wrong sign. If p, d or f levels of W and Te form a band edge, spin–orbit coupling mixes them, which can brighten a weak or forbidden transition, though not one that parity forbids, and can shrink the spread between polarisations.", "The onsets share the error of HSE06's gap. In our tests on 150 semiconductors to which it gave 1 to 4 eV, HSE06 missed the measured gap by 0.3 eV on average, and was up to about 1 eV too narrow in ionic ones.", "The remaining notes are on the crystal's structure and ground state.", "Without spin–orbit coupling, a narrow gap in r²SCAN+rVV10 of a compound of Sb, Te, Hg or Tl can be too wide as well as too narrow.", "With spin–orbit coupling a gap in r²SCAN+rVV10 is usually too narrow, so it needn't be nearer the real one than the gap without."], "caution": "Some of these results are doubtful; see the notes after them.", "structure": {"cell": {"a": 3.355, "c": 26.867}, "sites": [["W", "1a", 0, 0, 0], ["W", "1b", 0, 0, 0.5], ["W", "2h", "1/3", "2/3", 0.2429], ["Te", "2h", "1/3", "2/3", 0.4302], ["Se", "2g", 0, 0, 0.1816], ["Se", "2g", 0, 0, 0.3042], ["Se", "2h", "1/3", "2/3", 0.0613]], "relaxed_in": "r²SCAN+rVV10", "starting_structure": "a calculated one from the Alexandria database"}, "values": {"refractive_index_at_long_wavelengths": 3.59, "electronic_permittivity": 12.9, "refractive_index_at_589_nm": 4.11, "refractive_index_at_589_nm_by_polarisation": {"across c": 4.41, "along c": 3.45}, "birefringence_at_long_wavelengths": 0.724, "birefringence_at_589_nm": 0.962, "abbe_number": null, "onset_of_direct_absorption_at_1_per_μm_eV": 1.58, "onset_above_band_gap_eV": 0.4, "onset_of_direct_absorption_at_10_per_μm_eV": 1.84, "direct_absorption_at_589_nm_per_μm": 15, "efficiency_of_an_ideal_solar_cell_0.5_μm_thick_by_direct_absorption_percent": 22.3}, "ground_state": {"method": "r²SCAN+rVV10", "program": "dft", "energy_above_hull_meV_per_atom": 33, "magnetic_order": "none"}, "notes_on_the_results": {"notes": ["Every transition is moved up by 0.30 eV, which makes the least direct gap 1.18 eV, as in HSE06. That is also its band gap.", "The transition across r²SCAN+rVV10's least direct gap, at K, is weak: its Kane energy 2|p|²/m is 0.05 eV, as a mean over polarisations (0.07 across c and 0.00 along c). That is summed over the 3 transitions within about 0.03 eV of the lowest. The first transition at that point whose mean Kane energy is 1 eV or more lies 0.57 eV higher.", "Direct absorption that is under 1 per μm, but can still matter in a thick piece, begins at the least direct gap of 1.18 eV.", "Some polarisation reaches 1 per μm at 1.57 eV, and at 1.95 eV all of them do, a spread of 0.37 eV. By axis, it is first reached at 1.57 eV across c and 1.95 eV along c.", "Up to 8 eV, the mean ε₂, smoothed by 0.1 eV, has peaks of 16 at 3.1 eV and 15 at 4.8 eV.", "Light of 589 nm lies above the direct gap, so the index there is the real part of a complex one, which we haven't tested and which can change fast with the wavelength. The mean index doesn't rise from 656 nm to 486, where it is 4.37 and 4.14, so it has no Abbe number.", "Sunlight (AM1.5G) offers 40.8 mA/cm² above the band gap of 1.18 eV, of which a film 500 nm thick on a mirror, with no reflection at its front, absorbs 27.6. With only the radiative loss of a perfect absorber with that gap, a film's efficiency would be 22.3%.", "Spin–orbit coupling, which is left out, narrows the least direct gap by 0.30 eV, and may move the onsets by as much."]}, "run_times": {"this_property": ["HSE06 single point with band energies (12 atoms, 64 k-points, bands at 5 k-points): 51 s on 16 vCPUs (Intel Xeon).", "HSE06 single point (12 atoms, 64 k-points): 25 s on 16 vCPUs (AMD EPYC).", "r²SCAN+rVV10 single point with independent-particle optics (12 atoms, 242 k-points, 162 bands, k·p interpolation between the k-points): 99 s on 4 vCPUs (AMD EPYC).", "r²SCAN+rVV10 single point with independent-particle optics (12 atoms, 242 k-points, 1 k-point for the optics, 38 empty bands): 69 s on 4 vCPUs (AMD EPYC).", "Together these used 31 vCPU-minutes."]}}